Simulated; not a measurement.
{"formula": "LiMnSb", "space_group": "P4/nmm", "property": "refractive index and optical absorption", "method": {"name": "r²SCAN by independent particles, moved to HSE06's gap, without excitons, local fields, phonons or spin–orbit coupling", "program": "dft", "known_error": "We have no test on magnets, and in our tests on 54 other crystals with direct gaps over 1.2 eV, it missed the refractive index measured below the gap by 3% on average."}, "notes": ["In a magnet one shift for all transitions is crude, and those within an ion's own shell, which colour many such crystals, are missing. If p, d or f levels of Sb form a band edge, spin–orbit coupling mixes them, which can brighten a weak or forbidden transition, though not one that parity forbids, and can shrink the spread between polarisations.", "Spin–orbit coupling, which is left out, narrows the band gap by an estimated 0.09 eV, and may move the onsets by as much.", "The onsets share the error of HSE06's gap. We have no test on such magnets, and in our tests on 44 magnetic insulators of 3d metals HSE06 missed the measured gap by 0.7 eV on average.", "The remaining notes are on the crystal's structure and ground state.", "r²SCAN can choose the wrong magnetic order, or give one to a crystal that really has none."], "caution": "Some of these results are doubtful; see the notes after them.", "values": {"refractive_index_at_long_wavelengths": 3.02, "electronic_permittivity": 9.14, "refractive_index_at_589_nm": 3.83, "refractive_index_at_589_nm_by_polarisation": {"across c": 3.93, "along c": 3.62}, "birefringence_at_long_wavelengths": 0.138, "birefringence_at_589_nm": 0.316, "abbe_number": null, "onset_of_direct_absorption_at_1_per_μm_eV": 1.89, "onset_above_band_gap_eV": 0.61, "onset_of_direct_absorption_at_10_per_μm_eV": 2.33, "direct_absorption_at_589_nm_per_μm": 3.4, "efficiency_of_an_ideal_solar_cell_0.5_μm_thick_by_direct_absorption_percent": 15.3}, "structure": {"origin_choice": 2, "cell": {"a": 4.522, "c": 6.615}, "sites": [["Li", "2a", 0.75, 0.25, 0], ["Mn", "2b", 0.75, 0.25, 0.5], ["Sb", "2c", 0.25, 0.25, 0.2597]], "relaxed_in": "r²SCAN", "starting_structure": "a calculated one from the Materials Project"}, "ground_state": {"method": "r²SCAN", "program": "dft", "energy_above_hull_meV_per_atom": 20, "magnetic_order": "antiferromagnetic"}, "notes_on_the_results": {"notes": ["Every transition is moved up by 0.40 eV, which makes the least direct gap 1.80 eV, as in HSE06. The band gap in HSE06 is 1.28 eV, and without phonons nothing is absorbed between the two.", "The transition across r²SCAN's least direct gap is weak: its Kane energy 2|p|²/m is 0.29 eV, as a mean over polarisations (0.44 across c and 0.00 along c). Several states lie at each end, and the Kane energy is summed over those at one end. The first transition at that point whose mean Kane energy is 1 eV or more lies 0.46 eV higher.", "Some polarisation reaches 1 per μm at 1.86 eV, and at 1.96 eV all of them do, a spread of 0.10 eV. By axis, it is first reached at 1.86 eV across c and 1.96 eV along c.", "Up to 9 eV, the mean ε₂, smoothed by 0.1 eV, has peaks of 13 at 3.4 eV, 10 at 4.6 eV and 11 at 5.7 eV.", "Light of 589 nm lies above the direct gap, so the index there is the real part of a complex one, which we haven't tested and which can change fast with the wavelength. The mean index rises by 0.4159 from 656 to 486 nm, for an Abbe number of 6.8, which doesn't count, since the crystal absorbs at or near those wavelengths.", "Sunlight (AM1.5G) offers 36.4 mA/cm² above the band gap of 1.28 eV, of which a film 500 nm thick on a mirror, with no reflection at its front, absorbs 17.3 by direct transitions. With only the radiative loss of a perfect absorber with that gap, a film's efficiency would be 15.3%. With so indirect a gap a real film also absorbs with a phonon's help, as silicon does, and could be far more efficient.", "The remaining notes are on the crystal's structure and ground state.", "The crystal lies 20 meV per atom above another structure of this formula, one from our own calculations in space group P4/nmm too but with its atoms arranged differently.", "Without a U, the gap in r²SCAN of a compound with moments on an open d shell can be several times too narrow."]}, "run_times": {"this_property": ["HSE06 single point with band energies (12 atoms, 36 k-points, bands at 2 k-points, spin-polarised): 22 s on 16 vCPUs (AMD EPYC).", "HSE06 single point (12 atoms, 36 k-points, spin-polarised): 16 s on 16 vCPUs (AMD EPYC).", "r²SCAN single point with independent-particle optics (12 atoms, 128 k-points, 137 bands, k·p interpolation between the k-points, spin-polarised): 2.3 min on 4 vCPUs (AMD EPYC).", "r²SCAN single point with independent-particle optics (12 atoms, 128 k-points, 1 k-point for the optics, 38 empty bands, spin-polarised): 29 s on 4 vCPUs (AMD EPYC).", "Together these used 21 vCPU-minutes."]}}